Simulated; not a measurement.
{"formula": "C6H10O", "space_group": "P2_12_12_1", "property": "band gap under pressure", "method": {"name": "r²SCAN+rVV10, from cells of slightly less and more volume with the shape and atoms relaxed, at 0 K", "program": "dft", "known_error": "In our tests of r²SCAN on nine mostly stiff crystals without moments, the gap's dE/d ln V was on average 1.0 eV from the measured one and its dE/dP 7 meV per GPa, though a soft crystal's error per GPa can be many times that."}, "notes": ["Its molecules, chains or layers are only weakly bound to one another, so the modulus, and any slope per GPa, is rough.", "The remaining notes are on the crystal's structure and ground state.", "In a crystal of molecules, the gap in r²SCAN+rVV10 was typically 35 to 45% narrower than by G₀W₀ in our tests."], "caution": "Some of these results are doubtful; see the notes after them.", "structure": {"cell": {"a": 5.166, "b": 6.993, "c": 14.673}, "sites": [["C", "4a", -0.032, 0.1717, 0.4091], ["C", "4a", 0.0591, 0.3141, 0.1106], ["C", "4a", 0.1006, 0.4845, 0.0465], ["C", "4a", 0.2381, 0.9981, 0.7973], ["C", "4a", 0.2126, 0.8164, 0.349], ["C", "4a", 0.2212, 0.177, 0.3586], ["H", "4a", 0.0952, 0.1797, 0.0747], ["H", "4a", 0.0415, -0.0048, 0.7696], ["H", "4a", 0.0295, 0.9717, 0.5123], ["H", "4a", 0.1266, 0.8196, 0.9107], ["H", "4a", 0.1449, 0.1994, 0.9039], ["H", "4a", 0.2015, 0.3204, 0.1659], ["H", "4a", 0.1328, 0.0084, 0.2383], ["H", "4a", 0.2983, 0.4927, 0.0203], ["H", "4a", 0.239, 0.6941, 0.3034], ["H", "4a", 0.266, 0.6884, 0.8211], ["O", "4a", 0.1714, 0.8121, 0.0849]], "relaxed_in": "r²SCAN+rVV10", "starting_structure": "a measured one from the Crystallography Open Database"}, "values": {"gap_slope_with_pressure_meV_per_GPa": -0.8, "gap_slope_with_log_volume_eV": 0.01, "least_direct_gap_slope_with_log_volume_eV": -0.07, "hydrostatic_bulk_modulus_GPa": 11.2}, "ground_state": {"method": "r²SCAN+rVV10", "program": "dft", "energy_above_hull_meV_per_atom": 100, "band_gap_eV": 4.05, "magnetic_order": "none"}, "notes_on_the_results": {"notes": ["With 2% less and more volume (steps of 0.02 in ln V), and the shape and atoms relaxed, the pressure changes by +0.24 and −0.20 GPa, which is a bulk modulus of 11.2 GPa. Each 1% of volume changes a by 0.39%, b by 0.25% and c by 0.36%.", "The r²SCAN+rVV10 gap changes by −1 meV when squeezed and by −1 meV when stretched, so dE/d ln V is 0.01 eV and dE/dP is −0.8 meV per GPa. The two sides differ, so that slope is rough.", "The least direct gap changes by +1 meV when squeezed and by −2 meV when stretched, so its dE/d ln V is −0.07 eV and its dE/dP is 6.6 meV per GPa.", "A slope of under 1 eV in the volume is within the method's error, so even its sign is unsure.", "The remaining notes are on the crystal's structure and ground state.", "Its volume ends 8% smaller than in the measured structure from which it began. The calculation leaves out thermal and zero-point expansion."]}, "run_times": {"this_property": ["r²SCAN+rVV10 relaxation in a fixed cell, 8 runs (68 atoms, 72 k-points): from 23 s (1 step) to 99 s (7 steps) on 16 vCPUs, summing to 8.4 min.", "r²SCAN+rVV10 single point with band energies, 3 runs (68 atoms, 24 k-points): from 13 s (bands at 30 k-points) to 32 s (bands at 41 k-points) on 16 vCPUs, summing to 69 s.", "Together these used 2.5 vCPU-hours."]}}